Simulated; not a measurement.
{"material": "amorphous SiO₂/largely crystalline HfO₂ with an oxide layer of 75% Ce and 25% Dy", "family": "dipole layers between amorphous silica and largely crystalline hafnia", "design": {"dopant": "Ce", "codopant": "Dy", "share": 25}, "added_cations_1e14_per_cm2": {"Ce": 5.44, "Dy": 1.81}, "method": "Learned potentials made this structure. NEP89 quenched the two films, and PET-MAD relaxed them, and then, with every mass set to 25 u, melted the middle of the stack at 5000 K, held it at 3200 K for 4.5 ps, cooled it to 1400 K in 9 ps and then to 100 K, and relaxed it. r²SCAN in our DFT code at 500 eV (PAW, Γ point, dipole correction) then relaxed it for up to 12 steps, towards 0.12 eV/Å. Atoms tagged 0 stayed where the potentials put them, and those tagged 2 moved as one body. The undoped stacks' and crystalline oxides' values were calculated beforehand in our DFT code, with the same PAW files. A threshold shift is the vacuum step of a blank, which is the same stack with a layer of HfO₂, less this stack's. The learned potential is poor for open 4f shells, so it melted Y in place of Dy, and only the DFT relaxation tells the two apart. There Dy is trivalent, with its 4f electrons held in the core, so their levels are left out of the gap.", "check_against_measurements": "This method missed its check: for six elements, differences between mean shifts were 0.32 V off, where 0.25 was allowed and predicting no change gives 0.44. That supports a large change's direction, and not its size. The other quantities are unchecked. No measured shift was compared for Ce. Measured with Dy alone, in other stacks: about −0.25 V from a 1 nm cap, of which an unknown share reached the interface (Van Elshocht et al., Journal of Vacuum Science and Technology B 27, 209, 2009).", "limits": "There is no silicon channel, gate metal or fixed charge, and the layer was put at the interface by hand. The potentials have no explicit long-range electrostatics. PET-MAD's energies favour large dipoles more than r²SCAN's do, so it probably exaggerates differences between layers. The slab's free faces can set its gap. The melt's height is fixed by an assumed volume for each oxide, which the added thickness mostly repeats.", "note": "This is one small glass. Its step scatters from glass to glass by 0.6 to 1.2 V, depending on the layer, so only the mean of many is a prediction. A state's shares are as our DFT code divides it among the atoms, and another division would give other shares.", "caution": "Some of these results are doubtful; see the notes after them.", "zero_of_the_shifts": "The blank only adds HfO₂ to HfO₂, which should shift nothing, yet its vacuum step lies 0.26 ± 0.05 V from that of the stack with no layer, for an unknown cause. So the zero of these shifts is unsure by about that much, and those from the blank were mostly more negative than the measured ones.", "threshold_shift_of_all_cells_V": {"mean": -0.391, "standard_error": 0.057, "cells": 126, "mean_from_the_stack_with_no_layer": -0.13}, "r2SCAN": {"vacuum_step_hafnia_less_silica_eV": -1.512, "slab_gap_eV": 1.482, "highest_filled_state_shares": {"Si": 0.0, "O": 0.95, "Hf": 0.04, "Dy": 0.0, "Ce": 0.0}, "lowest_empty_state_shares": {"Si": 0.0, "O": 0.04, "Hf": 0.0, "Dy": 0.0, "Ce": 0.96}, "threshold_shift_V": 0.14, "largest_force_left_eV_per_angstrom": 0.102, "dopants": {"Ce": {"effective_coordination_number": 4.72, "oxygen_bond_angstrom": 2.219, "share_of_its_oxygens_on_Si": 0.57, "share_of_its_oxygens_on_Hf": 0.3}, "Dy": {"effective_coordination_number": 6.28, "oxygen_bond_angstrom": 2.298, "share_of_its_oxygens_on_Si": 0.09, "share_of_its_oxygens_on_Hf": 0.73}}, "Si_O_Si_bridges": 42, "oxygens_on_one_Si": 12, "O_O_bonds": 0}, "structure_from_the_learned_potentials": {"cell_angstrom": [10.5, 10.5, 29.0], "elements": "Si Si Si O Si O Si O O O O Si Si Si Si O O Si O Si Si O O Si O Si O O Si O O Si O Si O Si Si O Si Si Si O O O O O O O O Si O O O O Si O O O O O O O O O O O O O O O O O O Hf Hf O O O O O O O O O Hf O O O O O O O O Hf O O O Hf O Hf O O Hf O Hf Hf Hf O O O Hf O O Hf Hf O O Hf O O Hf Hf O O O Hf Hf O O Hf Hf O Hf O O O O Hf Hf O O Hf O O O Dy Ce O O O O O O O O Ce O O Ce O O Ce Ce O O Ce Dy", "tags": "10111100011101110101110110100110100001000111000001010100100100000101011121111211211122212221211122121122112222222211222211212111121121211212122111111111111111111111111", "positions_angstrom": [[3.38, 7.572, 10.907], [4.583, 10.281, 5.99], [5.464, 5.966, 10.681], [3.312, 0.689, 9.829], [0.758, 8.7, 11.666], [8.374, 3.771, 9.943], [7.96, 3.932, 8.376], [3.571, 0.845, 5.232], [2.392, 4.998, 7.494], [7.353, 6.318, 14.058], [5.943, 6.978, 9.515], [4.332, 5.62, 15.609], [2.43, 1.911, 5.749], [4.416, 10.454, 10.8], [4.397, 3.278, 10.246], [4.192, 8.899, 10.494], [4.439, 0.126, 7.593], [1.591, 3.193, 11.719], [9.932, 1.533, 7.249], [8.966, 3.166, 11.34], [7.589, 0.453, 10.914], [4.433, 6.659, 11.721], [4.771, 2.489, 8.771], [2.393, 0.424, 12.973], [4.772, 4.788, 9.844], [3.667, 1.329, 8.395], [3.035, 6.72, 9.592], [2.744, 3.464, 5.321], [8.448, 7.494, 6.547], [10.152, 8.043, 12.632], [7.221, 2.831, 14.69], [3.612, 7.319, 6.277], [1.62, 4.437, 12.757], [7.721, 10.218, 5.809], [0.664, 5.128, 5.628], [2.115, 6.365, 8.326], [6.062, 6.389, 8.016], [8.038, 1.811, 11.76], [2.249, 4.91, 5.87], [8.604, 1.15, 8.102], [9.87, 1.815, 5.645], [2.749, 3.237, 10.571], [0.282, 8.658, 10.093], [8.882, 6.892, 10.28], [9.361, 3.34, 5.307], [0.924, 1.578, 5.18], [7.606, 2.42, 7.917], [9.434, 7.773, 7.825], [8.337, 8.736, 5.507], [10.03, 7.424, 9.282], [4.711, 6.505, 7.156], [5.225, 3.005, 11.616], [7.852, 10.403, 7.421], [7.803, 9.607, 11.78], [9.651, 4.77, 6.051], [9.295, 4.494, 7.624], [0.634, 6.285, 8.951], [6.132, 10.405, 5.464], [3.072, 6.178, 5.221], [8.648, 4.134, 12.576], [4.128, 8.732, 5.691], [7.008, 7.414, 7.241], [8.808, 6.131, 5.717], [6.715, 4.896, 8.005], [2.352, 7.602, 7.287], [2.111, 7.83, 11.832], [8.712, 0.802, 5.065], [2.528, 0.042, 14.531], [2.51, 1.845, 7.376], [8.628, 0.657, 9.648], [6.73, 5.618, 11.585], [0.085, 2.898, 11.158], [8.744, 1.605, 23.861], [3.213, 6.863, 19.785], [8.591, 10.163, 19.832], [2.158, 5.097, 19.723], [2.093, 8.6, 20.058], [8.714, 3.355, 21.907], [2.05, 3.091, 17.968], [6.086, 9.058, 16.776], [1.06, 8.591, 23.935], [5.275, 9.598, 14.373], [4.67, 3.436, 18.264], [7.377, 5.122, 19.846], [4.868, 5.093, 22.391], [8.748, 8.597, 23.871], [8.711, 10.344, 21.915], [5.178, 1.121, 16.248], [5.988, 3.346, 22.095], [3.498, 1.597, 23.873], [8.717, 6.855, 21.905], [4.609, 1.58, 20.105], [0.744, 6.849, 22.106], [3.235, 3.366, 19.734], [1.184, 10.188, 12.165], [7.243, 6.932, 18.041], [3.5, 8.588, 23.861], [7.458, 6.846, 23.487], [2.007, 1.688, 20.1], [10.124, 5.101, 22.392], [9.994, 6.826, 18.196], [8.309, 9.15, 15.008], [7.453, 3.35, 23.487], [3.465, 6.826, 21.913], [8.658, 6.798, 19.689], [3.096, 10.384, 19.838], [10.124, 8.596, 22.404], [3.459, 10.35, 21.916], [3.46, 3.337, 21.907], [3.498, 5.084, 23.867], [10.125, 1.598, 22.399], [1.057, 1.599, 23.929], [1.055, 5.099, 23.925], [7.456, 10.348, 23.495], [5.909, 8.666, 18.778], [4.344, 10.179, 18.231], [0.736, 3.348, 22.109], [2.209, 10.344, 23.504], [6.309, 8.594, 23.919], [0.738, 10.346, 22.121], [8.656, 3.518, 19.762], [5.844, 5.144, 18.53], [6.303, 5.097, 23.916], [0.318, 4.222, 15.654], [8.745, 5.105, 23.858], [9.79, 10.075, 16.109], [5.628, 1.601, 18.178], [9.498, 9.867, 18.06], [1.655, 10.427, 18.315], [2.208, 6.84, 23.498], [0.746, 8.496, 18.414], [9.836, 5.101, 20.294], [4.868, 1.598, 22.397], [7.433, 8.47, 20.077], [6.306, 1.603, 23.92], [6.865, 0.2, 19.003], [4.598, 8.685, 20.332], [4.876, 8.592, 22.394], [0.727, 1.727, 18.422], [5.983, 10.347, 22.11], [9.938, 8.568, 20.234], [2.208, 3.344, 23.496], [5.99, 6.843, 22.096], [4.642, 5.057, 20.259], [4.777, 6.911, 18.498], [1.062, 5.195, 17.75], [6.746, 0.487, 14.816], [5.962, 0.424, 10.571], [5.73, 5.28, 16.44], [3.859, 0.269, 12.287], [4.346, 4.624, 14.301], [9.614, 1.559, 20.052], [2.877, 5.191, 16.239], [2.148, 7.108, 18.047], [4.48, 7.234, 15.418], [6.925, 7.393, 15.777], [0.739, 8.822, 16.368], [1.971, 2.017, 12.867], [2.066, 3.756, 14.722], [0.112, 1.441, 16.393], [9.904, 3.459, 18.186], [6.483, 4.087, 13.198], [8.195, 7.453, 12.196], [7.249, 3.008, 18.261], [8.087, 0.952, 16.302], [3.89, 9.518, 15.924], [8.896, 2.965, 16.245]]}, "structure_after_r2SCAN": {"cell_angstrom": [10.5, 10.5, 29.0], "elements": "Si Si Si O Si O Si O O O O Si Si Si Si O O Si O Si Si O O Si O Si O O Si O O Si O Si O Si Si O Si Si Si O O O O O O O O Si O O O O Si O O O O O O O O O O O O O O O O O O Hf Hf O O O O O O O O O Hf O O O O O O O O Hf O O O Hf O Hf O O Hf O Hf Hf Hf O O O Hf O O Hf Hf O O Hf O O Hf Hf O O O Hf Hf O O Hf Hf O Hf O O O O Hf Hf O O Hf O O O Dy Ce O O O O O O O O Ce O O Ce O O Ce Ce O O Ce Dy", "tags": "10111100011101110101110110100110100001000111000001010100100100000101011121111211211122212221211122121122112222222211222211212111121121211212122111111111111111111111111", "positions_angstrom": [[3.423, 7.539, 10.882], [4.583, 10.281, 5.99], [5.523, 5.957, 10.68], [3.316, 0.678, 9.827], [0.818, 8.664, 11.622], [8.376, 3.802, 9.937], [7.96, 3.932, 8.376], [3.571, 0.845, 5.232], [2.392, 4.998, 7.494], [7.445, 6.066, 13.964], [5.967, 6.98, 9.515], [4.326, 5.342, 15.439], [2.43, 1.911, 5.749], [4.452, 10.416, 10.731], [4.399, 3.278, 10.21], [4.201, 8.871, 10.425], [4.439, 0.126, 7.593], [1.593, 3.155, 11.592], [9.932, 1.533, 7.249], [9.008, 3.154, 11.285], [7.598, 0.456, 10.894], [4.499, 6.668, 11.715], [4.771, 2.489, 8.771], [2.47, 0.387, 12.885], [4.809, 4.786, 9.861], [3.667, 1.329, 8.395], [3.051, 6.674, 9.59], [2.744, 3.464, 5.321], [8.448, 7.494, 6.547], [10.205, 8.051, 12.607], [7.227, 2.525, 14.499], [3.612, 7.319, 6.277], [1.583, 4.348, 12.68], [7.721, 10.218, 5.809], [0.664, 5.128, 5.628], [2.115, 6.365, 8.326], [6.062, 6.389, 8.016], [8.01, 1.849, 11.693], [2.249, 4.91, 5.87], [8.604, 1.15, 8.102], [9.87, 1.815, 5.645], [2.747, 3.26, 10.463], [0.338, 8.653, 10.059], [8.901, 6.967, 10.323], [9.361, 3.34, 5.307], [0.924, 1.578, 5.18], [7.606, 2.42, 7.917], [9.434, 7.773, 7.825], [8.337, 8.736, 5.507], [10.041, 7.429, 9.276], [4.711, 6.505, 7.156], [5.214, 2.927, 11.56], [7.852, 10.403, 7.421], [7.786, 9.712, 11.913], [9.651, 4.77, 6.051], [9.295, 4.494, 7.624], [0.634, 6.28, 8.958], [6.132, 10.405, 5.464], [3.072, 6.178, 5.221], [8.755, 4.079, 12.558], [4.128, 8.732, 5.691], [7.008, 7.414, 7.241], [8.808, 6.131, 5.717], [6.715, 4.896, 8.005], [2.352, 7.602, 7.287], [2.161, 7.788, 11.823], [8.712, 0.802, 5.065], [2.601, 0.078, 14.453], [2.51, 1.845, 7.376], [8.652, 0.623, 9.643], [6.79, 5.583, 11.561], [0.098, 2.816, 11.032], [8.763, 1.218, 23.641], [3.213, 6.499, 19.574], [8.613, 9.768, 19.607], [2.191, 4.71, 19.52], [2.088, 8.221, 19.853], [8.733, 2.969, 21.686], [2.112, 2.715, 17.74], [6.067, 8.735, 16.621], [1.078, 8.204, 23.714], [5.297, 9.235, 14.176], [4.75, 3.061, 18.046], [7.403, 4.707, 19.576], [4.887, 4.706, 22.171], [8.766, 8.211, 23.65], [8.73, 9.958, 21.694], [5.222, 0.737, 16.007], [6.007, 2.96, 21.874], [3.517, 1.211, 23.653], [8.736, 6.469, 21.685], [4.642, 1.203, 19.878], [0.763, 6.463, 21.885], [3.287, 2.986, 19.515], [1.253, 10.148, 12.11], [7.242, 6.591, 17.875], [3.519, 8.202, 23.641], [7.477, 6.46, 23.267], [2.037, 1.335, 19.897], [10.143, 4.715, 22.172], [9.994, 6.433, 17.981], [8.28, 8.722, 14.7], [7.472, 2.964, 23.267], [3.484, 6.44, 21.693], [8.673, 6.415, 19.484], [3.079, 10.012, 19.641], [10.143, 8.21, 22.184], [3.478, 9.963, 21.696], [3.478, 2.951, 21.687], [3.517, 4.698, 23.647], [10.144, 1.212, 22.179], [1.076, 1.213, 23.709], [1.074, 4.712, 23.705], [7.474, 9.962, 23.275], [5.928, 8.312, 18.614], [4.316, 9.836, 18.014], [0.755, 2.962, 21.888], [2.228, 9.958, 23.284], [6.328, 8.208, 23.698], [0.756, 9.96, 21.901], [8.686, 3.12, 19.549], [5.838, 4.811, 18.324], [6.322, 4.711, 23.696], [0.31, 3.854, 15.525], [8.764, 4.719, 23.638], [9.765, 9.666, 15.873], [5.665, 1.214, 17.95], [9.38, 9.337, 17.776], [1.604, 10.048, 18.155], [2.226, 6.454, 23.278], [0.747, 8.112, 18.186], [9.852, 4.715, 20.071], [4.886, 1.212, 22.176], [7.441, 8.094, 19.906], [6.324, 1.217, 23.7], [6.875, -0.188, 18.801], [4.59, 8.322, 20.113], [4.895, 8.206, 22.174], [0.766, 1.386, 18.225], [6.002, 9.961, 21.89], [9.952, 8.192, 20.005], [2.227, 2.958, 23.275], [6.009, 6.456, 21.876], [4.669, 4.688, 20.036], [4.773, 6.562, 18.278], [1.053, 4.813, 17.599], [6.755, 0.204, 14.407], [5.996, 0.374, 10.489], [5.731, 4.965, 16.232], [3.956, 0.216, 12.247], [4.331, 4.386, 14.111], [9.643, 1.148, 19.817], [2.902, 4.883, 16.107], [2.138, 6.733, 17.849], [4.466, 6.948, 15.26], [6.884, 7.093, 15.66], [0.794, 8.502, 16.135], [2.032, 1.957, 12.685], [2.08, 3.508, 14.584], [0.063, 1.022, 16.27], [9.958, 3.091, 18.005], [6.561, 3.939, 13.098], [8.235, 7.427, 12.28], [7.352, 2.527, 17.993], [8.107, 0.538, 15.918], [3.902, 9.266, 15.746], [8.894, 2.558, 16.092]]}, "notes_on_the_results": {"known_limit": "Where our DFT code holds a lanthanide's 4f shell in the core, it uses pslibrary's PAW files with an added f projector. That projector was set by agreement with VASP, so a repeat in VASP isn't wholly independent. "}, "run_times": ["melt and quench of 2 cells with the learned potential PET-MAD, 64 runs (167 atoms): 2,269 to 6,037 s each on 4 vCPUs (AMD EPYC, Intel Xeon).", "r²SCAN relaxation in our DFT code, 127 runs (167 atoms): 453 to 4,989 s each on 16 vCPUs (AMD EPYC, Intel Xeon).", "HSE06 single point in our DFT code, 4 runs (167 atoms): 740 to 1,771 s each on 16 vCPUs (Intel Xeon).", "r²SCAN relaxation in our DFT code, with no result as it passed its time limit: 21,604 s on 16 vCPUs (Intel Xeon)."]}